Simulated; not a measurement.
{"formula": "Na3CeI6", "space_group": "C2", "property": "refractive index and optical absorption", "method": {"name": "r²SCAN+U by independent particles, moved to HSE06's gap, without excitons, local fields, phonons or spin–orbit coupling", "program": "dft", "known_error": "We have no test on magnets, and in our tests on 54 other crystals with direct gaps over 1.2 eV, it missed the refractive index measured below the gap by 3% on average."}, "notes": ["Spin–orbit coupling, which is left out, splits a partly filled f shell, and may change the gap and this spectrum markedly.", "The onsets share the error of HSE06's gap. We have no test on such magnets, and in our tests on 44 magnetic insulators of 3d metals HSE06 missed the measured gap by 0.7 eV on average.", "Coordinates of k are in the reciprocal axes of the conventional cell.", "The remaining notes are on the crystal's structure and ground state.", "In our tests on UO₂, CeO₂ and CeF₃, the gap in r²SCAN+U was about 1 to 3 eV too narrow (against the measured gaps in Chen and Kaltsoyannis, J. Phys. Chem. C 126, 11426, 2022; Lukens et al., Chemical Science, 2023; and Itoh et al., Journal of Luminescence, 2009).", "r²SCAN+U can choose the wrong magnetic order, or give one to a crystal that really has none."], "caution": "Some of these results are doubtful; see the notes after them.", "structure": {"cell": {"a": 7.965, "b": 13.713, "c": 7.917, "beta": 109.85}, "sites": [["Na", "2a", 0, 0, 0], ["Na", "2a", 0, 0.3342, 0], ["Na", "2b", 0, 0.8351, 0.5], ["Ce", "2a", 0, 0.6652, 0], ["I", "4c", 0.2402, 0.8294, 0.2463], ["I", "4c", 0.2445, 0.6695, 0.7585], ["I", "4c", 0.2474, 0.5017, 0.2415]], "relaxed_in": "r²SCAN+U (U = 1 eV on Ce)", "starting_structure": "a guess, made by putting other elements into another crystal's structure, and relaxing or resizing it with learned potentials"}, "values": {"refractive_index_at_long_wavelengths": 1.76, "electronic_permittivity": 3.11, "refractive_index_at_589_nm": 1.8, "refractive_index_at_589_nm_by_polarisation": {"perpendicular to the ab plane": 1.79, "along a": 1.8, "along b": 1.8}, "birefringence_at_long_wavelengths": 0.011, "birefringence_at_589_nm": 0.012, "abbe_number": 34, "onset_of_direct_absorption_at_1_per_μm_eV": 4.99, "onset_above_band_gap_eV": 0.69, "onset_of_direct_absorption_at_10_per_μm_eV": 5.97, "direct_absorption_at_589_nm_per_μm": 0, "efficiency_of_an_ideal_solar_cell_0.5_μm_thick_by_direct_absorption_percent": 0.0}, "ground_state": {"method": "r²SCAN+U", "program": "dft", "energy_above_hull_meV_per_atom": 5, "magnetic_order": "ferromagnetic", "kind_of_order_is_decided_in_this_method": false}, "notes_on_the_results": {"notes": ["Every transition is moved up by 2.22 eV, which makes the least direct gap 4.33 eV, as in HSE06. The band gap in HSE06 is 4.30 eV, and without a phonon or the flip of a spin nothing is absorbed between the two. The spectrum's run in the DFT code moved the transitions up by 1.84 eV, and our own script moved them from there to HSE06's direct gap, keeping their dipoles and finding the change in ε₁ by the Kramers–Kronig relation.", "The transition across r²SCAN+U's least direct gap, at the zone-boundary point k = (0, 1, 0.5), is forbidden or nearly so: its Kane energy 2|p|²/m is under 0.01 eV. The first transition at that point whose mean Kane energy is 1 eV or more lies 2.23 eV higher.", "Direct absorption that is under 1 per μm, but can still matter in a thick piece, begins at the least direct gap of 4.33 eV.", "The polarisations' onsets lie close together: their spread, from where one reaches 1 per μm to where all do, is 0.06 eV.", "Up to 11 eV, the mean ε₂, smoothed by 0.1 eV, has peaks of 4.6 at 6.8 eV, 5.4 at 9.5 eV and 5.1 at 10.9 eV.", "The mean indices, the absorption, its onsets and the efficiency are from n and k averaged over the three principal polarisations, whose permittivities are the eigenvalues of the complex tensor. The electronic permittivity is the mean of those eigenvalues in the static limit, and so needn't be the mean index squared.", "The shift exceeds the gap that it corrects, so the strength of the absorption near the edge is uncertain. Where that absorption is strong, the index is uncertain too, even at long wavelengths. In a magnet one shift for all transitions is crude, and those within an ion's own shell, which colour many such crystals, are missing. If p, d or f levels of I form a band edge, spin–orbit coupling mixes them, which can brighten a weak or forbidden transition, though not one that parity forbids. r²SCAN+U misplaces the f levels of Ce, so the transitions from or to them are unreliable.", "The remaining notes are on the crystal's structure and ground state.", "The magnetic order is undecided, since the lowest states are too close to rank with confidence. The spins lie 7.9 Å or more apart and hardly couple, so they would be paramagnetic at all but the lowest temperatures."]}, "run_times": {"this_property": ["HSE06 single point with band energies, 2 runs (10 atoms, 3×3×3 k-mesh, bands at 8 k-points, spin-polarised): 13 to 14 min each on 16 vCPUs (Intel Xeon).", "PBEsol+U single point, 2 runs (10 atoms, 8 k-points, spin-polarised): 39 to 81 s each on 4 vCPUs (Intel Xeon).", "PBEsol+U single point (10 atoms, 8 k-points, spin-polarised): 12 s on 16 vCPUs (Intel Xeon).", "PBEsol+U search for the lowest filling of the orbitals (10 atoms, 8 k-points, spin-polarised, light settings): 1.8 min on 4 vCPUs (Intel Xeon).", "r²SCAN+U single point with independent-particle optics, 2 runs (10 atoms, 96 k-points, spin-polarised): 55 s (1 k-point for the optics, 35 empty bands) and 34 min (80 empty bands, k·p interpolation between the k-points) on 16 vCPUs.", "Together these used 17 vCPU-hours.", "Of these, the runs added for a hybrid functional (methods run: HSE06, PBEsol+U) used 7.5 vCPU-hours.", "Of these, the runs added for an absorption spectrum (methods run: r²SCAN+U) used 9.2 vCPU-hours.", "A calculation may also rest on runs that weren't added for it."]}}